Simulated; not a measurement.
{"formula": "Y6ZrO12", "space_group": "R-3", "property": "surface energy and band edges", "of": {"face": "(0 0 0 1)", "terminations": ["half a plane of O, with 2 O at 0.36 Å beneath it as cut", "half a plane of O, with 3 O at 1.09 Å beneath it as cut"]}, "method": {"name": "r²SCAN on a slab, with HSE06 for the band edges that are marked so", "program": "dft"}, "notes": ["The cut leaves half of one plane on each side, and a face that ends in a whole plane can have very different values.", "The cut breaks 15.9 Y–O (2.23 to 2.48 Å) and 1.8 Zr–O (2.10 to 2.11 Å) bonds per nm², for the two new faces together.", "The slab's two sides differ, so its energy and stress are their means, and any pair of numbers is in the order of the terminations.", "The slab is bare and stoichiometric. A learned potential (PET-OMat) chose its cut and starting positions, from which r²SCAN relaxed it, with its middle held.", "The remaining notes are on the crystal's structure and ground state.", "Where the moments lie on non-metals, the gap in r²SCAN can be far narrower than a hybrid functional's.", "r²SCAN can choose the wrong magnetic order, or give one to a crystal that really has none."], "caution": "Some of these results are doubtful; see the notes after them.", "structure": {"cell": {"a": 9.9, "c": 9.264}, "sites": [["Y", "18f", 0.0592, 0.265, 0.655], ["Zr", "3a", 0, 0, 0], ["O", "18f", 0.0404, 0.204, 0.8918], ["O", "18f", 0.0482, 0.2269, 0.3976]], "relaxed_in": "r²SCAN", "starting_structure": "a calculated one from the Alexandria database", "slab": {"atoms": 228, "thickness_A": 18.5, "surface_cell": {"a": 9.86, "b": 17.22, "gamma": 91.6}}}, "values": {"mean_surface_energy_J_per_m2": null, "ionisation_energy_eV": null, "electron_affinity_eV": null}, "ground_state": {"method": "r²SCAN", "program": "dft", "energy_above_hull_meV_per_atom": 78, "magnetic_order": "antiferromagnetic", "kind_of_order_is_decided_in_this_method": false}, "notes_on_the_results": {"notes": ["Those differ slightly, which adds to the error of any difference between the runs, and can by itself fail a check.", "The slab, or the cell that it's set against, may not have kept the crystal's state of spins and orbitals, since the slab has under a quarter of that cell's gap. So its figures are unreliable, and none is given as a value.", "The remaining notes are on the crystal's structure and ground state.", "The magnetic order is undecided, since the lowest states are too close to rank with confidence.", "In its magnetic order, a distortion strains the crystal by up to 2.0% and shifts atoms by up to 0.10 Å, which is averaged out in the structure that is given."], "on_the_method": {"known_error": "None applies, since it gives no value."}}, "run_times": {"this_property": ["The learned potential PET-OMat, first guess at the structure, which DFT may not use (38 atoms): 8 s on 4 vCPUs (Intel Xeon).", "The learned potential PET-OMat, screening and relaxations of candidate slabs, 4 runs: from 84 s (at most 96 atoms, 1 face) to 7.8 min (at most 200 atoms, 8 faces) on 16 vCPUs, summing to 14 min.", "r²SCAN single point, 3 runs (spin-polarised): from 9 s (38 atoms, 396 k-points) to 38 s (228 atoms, 6 k-points, cell with vacuum) on one H100 GPU, summing to 65 s.", "r²SCAN single point, 15 runs (spin-polarised): from 27 s (38 atoms, 9 k-points, cell with vacuum) to 20 min (114 atoms, 36 k-points, cell with vacuum) on 16 vCPUs, summing to 64 min.", "r²SCAN single point, 3 runs (24 k-points, spin-polarised, cell with vacuum): from 23 min to 30 min (both of those: 228 atoms) on 32 vCPUs, summing to 78 min.", "r²SCAN relaxation in a fixed cell (152 atoms, 6 k-points, spin-polarised, cell with vacuum, 19 steps): 60 s on one H100 GPU.", "r²SCAN relaxation in a fixed cell, 2 runs (12 k-points, spin-polarised, cell with vacuum): 14 min (152 atoms, 8 steps) and 80 min (228 atoms, 20 steps) on 32 vCPUs.", "r²SCAN relaxation in a fixed cell, 4 runs (spin-polarised, cell with vacuum): from 2.4 min (76 atoms, 16 k-points, 6 steps) to 9.4 min (114 atoms, 8 k-points, 9 steps) on 16 vCPUs (AMD EPYC), summing to 22 min.", "r²SCAN single point with band energies (228 atoms, 24 k-points, bands at 14 k-points, spin-polarised, cell with vacuum): 41 min on 32 vCPUs (Intel Xeon).", "r²SCAN single point with band energies, 2 runs (38 atoms, bands at 1 k-point, spin-polarised): 48 s (18 k-points) and 93 s (50 k-points) on 4 vCPUs (Intel Xeon 6975P-C).", "r²SCAN single point with band energies, 3 runs (spin-polarised, cell with vacuum): from 3.8 min (76 atoms, 25 k-points, bands at 20 k-points) to 14 min (114 atoms, 15 k-points, bands at 17 k-points) on 16 vCPUs (AMD EPYC), summing to 28 min.", "HSE06 single point with band energies (38 atoms, 18 k-points, bands at 6 k-points, spin-polarised): 2.7 min on 32 vCPUs (AMD EPYC).", "HSE06 single point (152 atoms, 6 k-points, spin-polarised, cell with vacuum): 66 min on 32 vCPUs (Intel Xeon).", "HSE06 single point, 3 runs (spin-polarised, cell with vacuum): from 3.3 min (38 atoms, 9 k-points) to 22 min (76 atoms, 8 k-points) on 16 vCPUs (AMD EPYC), summing to 40 min.", "r²SCAN relaxation in a fixed cell, 2 runs (76 atoms, 8 k-points, spin-polarised, cell with vacuum): 41 min (9 steps) and 60 min (17 steps) on 16 vCPUs (AMD EPYC).", "r²SCAN relaxation in a fixed cell (38 atoms, 16 k-points, spin-polarised, cell with vacuum, 10 steps): 24 min on 32 vCPUs (AMD EPYC).", "r²SCAN relaxation in a fixed cell, with its SCF unconverged (38 atoms, 16 k-points, spin-polarised, cell with vacuum, 4 steps): 7.6 min on 16 vCPUs (AMD EPYC).", "Together these used 237 vCPU-hours and 2.1 min of an H100.", "These runs were for 4 cuts of its faces together."]}}